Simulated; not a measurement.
{"fragment": "SiHF3", "formula": "SiHF3", "face": "Ir(111)", "about": "Part of a network of reactions for the thermal atomic layer deposition of Ir on itself. The slab was cut from the crystal at rev-vdW-DF2's lattice (a = 3.859 Å), and is 11.1 Å thick, with its lowest 67% of atoms held. In rev-vdW-DF2's tests of this slab with Cl, CO and an adatom, a finer k-mesh than the energies' moved an energy of adsorption by up to 0.02 eV (1.0%), a wider cell (where the site was the same) by 0.05 eV (2.3%), and more held layers by 0.06 eV (2.9%), where the percentages are of those energies' mean size.", "method": "Plane-wave PAW DFT. rev-vdW-DF2 made the structures and vibrations, from starts that learned potentials proposed, and r²SCAN+rVV10, optB88-vdW and RPBE are single points on those structures. optB88-vdW is close kin to rev-vdW-DF2, so their agreement shows little, and RPBE has no dispersion, so it binds large fragments too weakly. A star marks what is adsorbed. Each fragment is alone in its cell on a clean face, where a film that grows is crowded and rough. Energies are electronic, with no zero-point energy unless they say so. The slab is Ir96, with its lowest 64 atoms held, in a cell of 1.03 nm² by 30 Å, with a dipole correction. Its k-mesh is 2×2 shifted for structures and 3×3 shifted for energies, which are extrapolated from a Gaussian smearing of 0.2 eV. Each energy had a search for lower electronic states. rev-vdW-DF2's also tested for a magnet, and the other methods have spin only where it found one. Free molecules and solids were relaxed in rev-vdW-DF2 too, in cells and meshes of their own, and each method has one cutoff for them and the slab. Atoms count as bonded within 1.22 times the sum of their covalent radii plus 0.1 Å, and hollows of different stacking aren't told apart. Wavenumbers are with the slab held still, so by the reduced mass the stretch of a bond to one of its atoms is too low, by up to about half where that atom is much the lighter.", "search": "The learned potential PET-MAD relaxed 112 starts, which were made by bringing the free molecule down onto the face, so a form that lies behind a barrier isn't among them. It then tried 64 changes to the lowest. Another learned potential relaxed 144 more starts. DFT relaxed 5 of the proposed structures.", "known_errors": ["Against 9 binding energies of H, O and small molecules on Ru, Rh and Ir, derived from measurements, the mean absolute error was 0.33 eV (29% of the mean size) in rev-vdW-DF2, 0.49 (43%) in r²SCAN+rVV10, 0.33 (29%) in optB88-vdW and 0.29 (25%) in RPBE. In rev-vdW-DF2, all of them were too strong. RPBE's error is mostly that of NH₃ and two alkanes, which it binds too weakly or not at all. In rev-vdW-DF2, 7 differences between them of over 0.2 eV (0.61 on average) were 25% off, and 100% had the right sign. So rev-vdW-DF2 missed our pass mark (0.2 eV and 25%, with differences under 50% off and 85% right in sign). Trends between faces are barely tested. No measured case had a halogen, a precursor or a large ligand, or was on Mo or a compound.", "A random 75 early fragments were searched again, about three times as hard and from another seed. In rev-vdW-DF2 that found a state over 0.1 eV lower (3% of a mean formation energy) in 6 of them, by at most 0.8 eV. The larger ones among them had had about 50 to 65 starts on PET-MAD, where later ones have 112."], "first_starts_that_became_something_else_on_PET-MAD": {"SiF3* + H*": 67}, "adsorption_energy_eV": {"reaction": "SiHF3(g) → SiHF3*", "rev-vdW-DF2": -0.22, "r²SCAN+rVV10": -0.33, "optB88-vdW": -0.29, "RPBE": 0.15, "range": "0.48 eV, 194% of their mean size (0.11 eV without RPBE)", "signs": "differ, but only by RPBE's"}, "formation_energy_eV": {"reaction": "3 HF(g) + SiH4(g) → SiHF3* + 3 H2(g)", "rev-vdW-DF2": -4.13, "r²SCAN+rVV10": -4.49, "optB88-vdW": -4.36, "RPBE": -3.37, "range": "1.12 eV, 27% of their mean size (0.36 eV without RPBE)", "signs": "agree"}, "desorption": {"about": "Whole, by detailed balance with an ideal gas, assuming that every collision sticks with no barrier, on 15 sites a nm². It may react sooner. The adsorbate's atoms vibrate harmonically on a rigid slab, with imaginary modes and those under 50 cm⁻¹ raised to that, which understates the entropy of what is loosely bound.", "°C": [200, 300, 400], "rev-vdW-DF2_zero_point_change_on_adsorbing_eV": 0.01, "free_energy_of_adsorption_at_10_Pa_eV": {"rev-vdW-DF2": [0.88, 1.09, 1.3], "r²SCAN+rVV10": [0.76, 0.97, 1.18], "optB88-vdW": [0.8, 1.01, 1.22]}, "log10_rate_constant_per_s": {"rev-vdW-DF2": [13.3, 13.5, 13.6], "r²SCAN+rVV10": [12.0, 12.4, 12.7], "optB88-vdW": [12.5, 12.8, 13.0], "range": [1.3, 1.1, 0.9]}, "unbound_at_this_structure_or_too_weakly_bound_for_a_rate_in": ["RPBE"]}, "in_rev-vdW-DF2": {"bonded": "no bond to the slab", "bonds_to_the_slab_Å": "none, and the nearest contact is 3.10 Å", "own_bonds_Å": {"F1–Si2": 1.59, "Si2–H3": 1.47, "Si2–F4": 1.59, "Si2–F5": 1.58}, "bader_charge_e": -0.04, "bader_charges_e": {"F1": -0.85, "Si2": 3.15, "H3": -0.64, "F4": -0.85, "F5": -0.84}, "work_function_eV": {"clean": 5.75, "with_it": 5.86}, "largest_move_of_a_slab_atom_Å": 0.0, "wavenumbers_cm-1": "17 19 28 39 47 48 285 291 396 787 796 805 933 948 2267", "structure_Å": "F1 0.00 0.00 3.32; Si2 1.28 -0.84 3.74; H3 1.28 -2.16 3.10; F4 2.57 0.00 3.33; F5 1.28 -0.98 5.32"}, "run_times": ["a search for a fragment's poses with the learned potential PET-MAD (101 atoms): 865 s on 16 vCPUs (Intel Xeon).", "relaxations with a learned potential, and not DFT (101 atoms): 16 s on one shared H100.", "rev-vdW-DF2 relaxation of a slab, 6 runs (96 to 101 atoms): 58 to 476 s each on 16 vCPUs (AMD EPYC, Intel Xeon).", "rev-vdW-DF2 single point on a slab, with a search for lower electronic states, 3 runs (96 to 101 atoms): 37 to 503 s each on 16 vCPUs (AMD EPYC).", "r²SCAN+rVV10 single point on a slab, with a search for lower electronic states, 2 runs (96 to 101 atoms): 276 to 312 s each on 16 vCPUs (AMD EPYC).", "optB88-vdW single point on a slab, with a search for lower electronic states, 2 runs (96 to 101 atoms): 70 to 71 s each on 16 vCPUs (AMD EPYC).", "RPBE single point on a slab, with a search for lower electronic states, 2 runs (96 to 101 atoms): 52 to 141 s each on 16 vCPUs (AMD EPYC).", "rev-vdW-DF2 force constants of an adsorbate by finite differences in the DFT code (101 atoms): 817 s on 16 vCPUs (AMD EPYC)."]}